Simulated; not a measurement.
{"formula": "CaSnSe2F", "space_group": "P4/nmm", "property": "Bader charges", "method": {"name": "r²SCAN+rVV10, with Bader's analysis of the density", "program": "our DFT code", "known_error": "In our tests on over 100 crystals, our DFT code's and VASP's mean charges of an element differed by 0.01 e in the median, and by about 0.3 e at most, in perchlorates, where our DFT code's match a calculation with all the electrons."}, "notes": ["Sites are numbered by element in the order of the structure's list, and are given only where an element's atoms differ by 0.05 e or more.", "A Bader charge is not an oxidation state: in a salt it's usually smaller, and in an alloy it also counts how the atoms share the space.", "Our own script averages the atoms' charges, and gives any maximum of the density on a bond between two like atoms of a non-metal or metalloid to those atoms.", "Electrons between the atoms, as in an electride, count as an atom's unless the density has a maximum there.", "The values leave out spin–orbit coupling."], "values": {"mean_charges_e": {"Ca": 1.61, "Sn": 1.09, "Se": -0.92, "F": -0.85}, "charges_of_unlike_sites_e": {"Se1": -0.75, "Se2": -1.1}, "mean_basin_volumes_Å3": {"Ca": 12.4, "Sn": 21.1, "Se": 32.4, "F": 12.7}}, "structure": {"origin_choice": 2, "cell": {"a": 3.875, "c": 14.801}, "sites": [["Ca", "2c", 0.25, 0.25, 0.0891], ["Sn", "2c", 0.25, 0.25, 0.6499], ["Se", "2c", 0.25, 0.25, 0.3962], ["Se", "2c", 0.25, 0.25, 0.8206], ["F", "2a", 0.75, 0.25, 0]], "relaxed_in": "r²SCAN+rVV10", "starting_structure": "a calculated one from the Alexandria database"}, "ground_state": {"method": "r²SCAN+rVV10", "program": "our DFT code", "energy_above_hull_meV_per_atom": 37, "magnetic_order": "none"}, "run_times": {"this_property": ["Our DFT code, r²SCAN+rVV10 single point with Bader charges (10 atoms, 392 k-points): 27 s on 4 vCPUs (AMD EPYC)."]}}